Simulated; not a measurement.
{"formula": "Sr4CmTi5O15", "space_group": "C2/m", "property": "orbital make-up of the electronic states", "method": {"name": "r²SCAN+U (U = 1.4 eV on Ti), with Löwdin's projections of the states", "program": "our DFT code", "known_error": "In our tests on eleven compounds of Cr to Ni, VASP's U, which acts on other orbitals than our DFT code's, gave the d states 1 to 9 points more of the valence edge, in one made the lowest empty state another band's, and moved the d states' centre up by up to 0.4 eV and the anion's p down by up to 0.6 in the five where those were compared, while another choice of orbitals often changes a share by 10 to 60% of itself."}, "notes": ["Our DFT code projects the states on free atoms' orbitals, made orthogonal by Löwdin's method, and our own script averages over energy, so counts and shares are approximate.", "A shell's centre is the mean energy of the middle 80% of its filled states, over all its element's atoms, and its marks are the means around their 10% and 90% points. Its count includes its share of the bonds, so a formally empty shell has one too.", "What a shell has below the lowest energy that is counted, as in the 2s bands of N, O and F, is left out, so its count can be short.", "Energies are from the Fermi level, and states are counted down to −12 eV. A shell may have gaps between its marks, so its centre is a mean and needn't be a level. Weight in a distant band can pull a mark far out, and the centre too.", "The U lowers the filled states of the shell that it acts on and raises the empty ones, so these figures depend on its size.", "In reality the 5f states of Cm are much changed by spin–orbit coupling and by correlation, which are left out, so their figures are only a rough guide.", "Densities of states are of both spins, and are converged to about 5%, except beside narrow peaks and in dips. Those at the Fermi level are averaged over about 0.1 eV, so beside a steep edge they take in its tail.", "The rest of the states lies in shells that aren't named, such as most elements' outer s, or in no orbital, as between the atoms. Most metals' empty p shells aren't projected on, so their neighbours' counts and shares take in part of that weight.", "The empty d shell of Sr is projected on for the shares, and not for the counts.", "The d shells of Sr and Cm are wide enough to take in part of the neighbours' states, so their weight in the filled states and at the Fermi level can be too high.", "The remaining notes are on the crystal's structure and ground state.", "Nearly all the compounds of Cm from which the hull is built are copies of like elements' compounds, so a missing competing phase is likelier than usual.", "r²SCAN+U can choose the wrong magnetic order, or give one to a crystal that really has none."], "caution": "The crystal's structure or ground state is in some doubt; see the notes after the results.", "values": {"filled_shells": {"Cm 6d": {"electrons_per_atom": 1.0, "centre_eV": -5.81, "lower_mark_eV": -7.2, "upper_mark_eV": -3.9}, "Cm 5f": {"electrons_per_atom": 7.1, "centre_eV": -4.37, "lower_mark_eV": -5.2, "upper_mark_eV": -3.6}, "Ti 3d": {"electrons_per_atom": 2.0, "centre_eV": -6.08, "lower_mark_eV": -7.2, "upper_mark_eV": -2.4}, "O 2p": {"electrons_per_atom": 5.0, "centre_eV": -5.27, "lower_mark_eV": -7.0, "upper_mark_eV": -3.6}}, "states_at_the_fermi_level_per_eV_per_atom": 0.14, "mean_states_per_eV_per_atom_in_ranges_from_the_fermi_level": {"−1.5 to 0 eV": 0.027, "−0.3 to 0 eV": 0.11, "0 to 0.3 eV": 0.23, "0 to 1.5 eV": 0.63}, "shares_at_the_fermi_level_percent": {"Ti 3d": 87, "O 2p": 5, "Cm 5f": 4, "Sr 4d": 2, "Cm 6d": 1, "the rest": 1}, "states_at_the_fermi_level_per_eV_per_atom_of_its_element": {"Sr 4d": 0.02, "Cm 6d": 0.025, "Cm 5f": 0.13, "Ti 3d": 0.63, "O 2p": 0.013}}, "structure": {"cell": {"a": 16.578, "b": 5.532, "c": 6.77, "beta": 105.74}, "sites": [["Sr", "4i", 0.1997, 0, 0.8002], ["Sr", "4i", 0.3995, 0, 0.6002], ["Cm", "2a", 0, 0, 0], ["Ti", "2c", 0, 0, 0.5], ["Ti", "4i", 0.2001, 0, 0.3017], ["Ti", "4i", 0.3999, 0, 0.0991], ["O", "2b", 0, 0.5, 0], ["O", "4f", 0.25, 0.25, 0.5], ["O", "4i", 0.0991, 0, 0.3988], ["O", "4i", 0.2988, 0, 0.1939], ["O", "8j", 0.0483, 0.2463, 0.706], ["O", "8j", 0.1451, 0.2453, 0.1]], "relaxed_in": "r²SCAN+U (U = 1.4 eV on Ti)", "starting_structure": "a guess, made by putting other elements into another crystal's structure, with its cell estimated from like compounds, by learned potentials and a fit to DFT's volumes"}, "ground_state": {"method": "r²SCAN+U", "program": "our DFT code", "energy_above_hull_meV_per_atom": 14, "magnetic_order": "ferromagnetic"}, "notes_on_the_results": {"notes": ["Within 1.5 eV of the Fermi level the density of states, per eV and atom and averaged over about 0.1 eV, is highest (1.10) at +1.45 eV. Unaveraged, it is under 0.002, as in a gap or a very light band, from about −2.84 to −0.44 eV.", "The remaining notes are on the crystal's structure and ground state.", "The electrons with a U may settle in several states, and this is the lowest that a search found in this cell.", "The ground state's Fermi level lies about 0.4 eV above a gap of about 2.4 eV, with 1 electron between them for every 25 atoms. A functional without exact exchange, or a high symmetry, can spread out a carrier that the real crystal traps.", "The crystal comes out as a metal with its U, which suits insulators: a U favours moments, and an order of charges or orbitals that would open a gap can be missed."]}, "run_times": {"this_property": ["Our DFT code, r²SCAN+U single point with density of states, 2 runs (25 atoms, 294 k-points, 1,690-point k-mesh for the density of states, spin-polarised): 8.8 to 9.1 min each on 16 vCPUs (Intel Xeon).", "Of these, the runs added for the analysis of the shells (methods run: r²SCAN+U) used 2.4 vCPU-hours.", "Of these, the runs added for the analysis of the Fermi level (methods run: r²SCAN+U) used 2.4 vCPU-hours.", "A calculation may also rest on runs that weren't added for it."]}}